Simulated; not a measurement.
{"formula": "ZrIr", "space_group": "Cmcm", "property": "surface energy and work function", "of": {"face": "(0 1 0)", "termination": "Zr, with Ir at 0.54 Å beneath it as cut"}, "method": {"name": "r²SCAN on a slab", "program": "dft", "known_error": "In our r²SCAN tests, work functions were 0.2 eV too low on average and up to 0.7 (37 faces of 16 crystals), and five elements' mean surface energies within 21% of measurement; compounds' are untested."}, "notes": ["The surface stress is rough: in our test on one face of a metal, it went from 0.8 to 1.9 N/m with the mesh and the thickness.", "The cut breaks 26.9 Zr–Zr (3.51 Å) and 13.5 Zr–Ir (2.70 Å) bonds per nm², for the two new faces together.", "The slab is bare and stoichiometric. A learned potential (PET-OMat) chose its cut and starting positions, from which r²SCAN relaxed it. A reconstruction may have been missed, and no other thickness was tried.", "The values leave out spin–orbit coupling."], "structure": {"cell": {"a": 3.412, "b": 19.725, "c": 4.35}, "sites": [["Zr", "4c", 0, 0.0611, 0.25], ["Zr", "4c", 0, 0.8049, 0.25], ["Ir", "4c", 0, 0.4435, 0.25], ["Ir", "4c", 0, 0.6679, 0.25]], "relaxed_in": "r²SCAN", "starting_structure": "a calculated one from the Materials Project", "slab": {"atoms": 16, "thickness_A": 19.7, "surface_cell": {"a": 3.41, "b": 4.35, "gamma": 90.0}}}, "values": {"surface_energy_J_per_m2": 1.84, "work_function_eV": 3.84, "tensile_surface_stress_averaged_over_directions_N_per_m": 1.7, "outer_atoms_move_out_from_slab_middle_A": {"Zr": -0.16}}, "ground_state": {"method": "r²SCAN", "program": "dft", "energy_above_hull_meV_per_atom": 0, "magnetic_order": "none"}, "run_times": {"this_property": ["The learned potential PET-OMat, first guess at the structure, which DFT may not use (8 atoms): 8 s on 4 vCPUs (Intel Xeon).", "The learned potential PET-OMat, screening and relaxations of candidate slabs, 4 runs (at most 112 atoms): from 19 s (1 face) to 1.7 min (14 faces) on 16 vCPUs, summing to 2.9 min.", "r²SCAN relaxation in a fixed cell, 3 runs (cell with vacuum): from 21 s (16 atoms, 99 k-points, 5 steps) to 86 s (24 atoms, 44 k-points, 7 steps) on 16 vCPUs (AMD EPYC), summing to 2.9 min.", "r²SCAN single point, 6 runs: from 19 s (8 atoms, 1,440 k-points) to 47 s (24 atoms, 96 k-points, cell with vacuum) on 16 vCPUs (AMD EPYC), summing to 3.4 min.", "Together these used 2.5 vCPU-hours.", "These runs were for 3 cuts of its faces together."]}}